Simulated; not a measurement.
{"formula": "CuAu5", "space_group": "P-62m", "property": "plasma frequency and Fermi velocity", "method": {"name": "r²SCAN", "program": "The DFT code and BoltzTraP2 26.3.1", "known_error": "In our tests on 28 metals, its plasma frequencies missed the measured ones by 13% in the median and were mostly too high, most of all in the magnets Fe and FeSn, at 1.7 and 2.6 times the measured."}, "notes": ["BoltzTraP2 interpolated the bands from 168 irreducible k-points. The sums over the Fermi surface are at 300 K, without spin–orbit coupling. The plasma frequency is Drude's, unscreened. All electrons are taken to have one mean free path λ, which isn't calculated. Correlations that make electrons heavier are left out."], "caution": "The crystal's structure or ground state is in some doubt; see the notes after the results.", "values": {"plasma_frequency_eV": 8.1, "rms_fermi_velocity_1e5_m_per_s": 12.0, "resistivity_times_mean_free_path_1e-16_ohm_m2": 9.26, "lowest_plasma_frequency_eV": 8.06, "highest_plasma_frequency_eV": 8.12, "resistivity_times_mean_free_path_along_best_axis_1e-16_ohm_m2": 9.12, "resistivity_times_mean_free_path_along_worst_axis_1e-16_ohm_m2": 9.54}, "structure": {"cell": {"a": 4.95, "c": 4.721}, "sites": [["Cu", "1a", 0, 0, 0], ["Au", "2c", "1/3", "2/3", 0], ["Au", "3g", 0.3259, 0, 0.5]], "relaxed_in": "r²SCAN", "starting_structure": "a calculated one from the Alexandria database"}, "ground_state": {"method": "r²SCAN", "program": "dft", "energy_above_hull_meV_per_atom": 31, "magnetic_order": "none"}, "notes_on_the_results": {"notes": ["The plasma frequency is 8.12 eV in the ab plane and 8.06 along c, with a root mean square of 8.10. On their own k-mesh, these sums have 0.29 states per eV and atom at the Fermi level.", "The resistivity times λ is 9.12 × 10⁻¹⁶ Ω m² in the ab plane and 9.54 along c, with a harmonic mean of 9.26.", "The remaining notes are on the crystal's structure and ground state.", "Another structure of this formula, one from Alexandria in space group P4/mmm, lies 30 meV per atom below the crystal."]}, "run_times": {"this_property": ["r²SCAN single point with band energies, 3 runs (6 atoms, 576 k-points): from 24 s (bands at 84 k-points) to 61 s (bands at 320 k-points) on 4 vCPUs (Intel Xeon), summing to 2.0 min.", "BoltzTraP2, band interpolation and Boltzmann transport, 2 runs (6 atoms, 5 bands): 10 s (168 irreducible k-points) and 14 s (84 irreducible k-points) on 4 vCPUs (Intel Xeon).", "Together these used 9.5 vCPU-minutes."]}}